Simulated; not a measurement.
{"formula": "AlTe", "space_group": "P-3m1", "property": "Bader charges", "method": {"name": "r²SCAN+rVV10, with Bader's analysis of the density", "program": "our DFT code", "known_error": "In our tests on over 100 crystals, our DFT code's and VASP's mean charges of an element differed by 0.01 e in the median, and by about 0.3 e at most, in perchlorates, where our DFT code's match a calculation with all the electrons."}, "notes": ["A Bader charge is not an oxidation state: in a salt it's usually smaller, and in an alloy it also counts how the atoms share the space.", "Our own script averages the atoms' charges, and gives any maximum of the density on a bond between two like atoms of a non-metal or metalloid to those atoms.", "The values leave out spin–orbit coupling.", "The remaining notes are on the crystal's structure and ground state.", "Without spin–orbit coupling, a narrow gap in r²SCAN+rVV10 of a compound of Sb, Te, Hg or Tl can be too wide as well as too narrow."], "caution": "Some of these results are doubtful; see the notes after them.", "values": {"mean_charges_e": {"Al": null, "Te": -1.34}, "mean_basin_volumes_Å3": {"Al": 11.4, "Te": 48.0}, "electrons_outside_the_atoms_per_formula_unit": null}, "structure": {"cell": {"a": 4.101, "c": 8.633}, "sites": [["Al", "2c", 0, 0, 0.1476], ["Te", "2d", "1/3", "2/3", 0.2928]], "relaxed_in": "r²SCAN+rVV10", "starting_structure": "a calculated one from the Alexandria database"}, "ground_state": {"method": "r²SCAN+rVV10", "program": "our DFT code", "energy_above_hull_meV_per_atom": 6, "magnetic_order": "none"}, "notes_on_the_results": {"notes": ["The density has maxima away from the nuclei, whose 0.37 electrons per formula unit belong to no atom.", "Some are so faint that a small change of the density could remove them. Al has +1.70 e with them and about +1.34 without, so its charge is not settled.", "The basins leave out 5% of the cell, where the density is under 0.001 electrons per bohr³ or belongs to no atom.", "The remaining notes are on the crystal's structure and ground state.", "The crystal's relaxation began in space group C2/m with 4 atoms in the primitive cell, and ended within 0.03 Å of the higher symmetry of space group P-3m1."]}, "run_times": {"this_property": ["Our DFT code, r²SCAN+rVV10 single point with Bader charges (4 atoms, 324 k-points): 13 s on 4 vCPUs (AMD EPYC)."]}}